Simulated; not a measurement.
{"formula": "Mg2Au4Sn", "space_group": "C2/m", "property": "Bader charges", "method": {"name": "r²SCAN, with Bader's analysis of the density", "program": "our DFT code", "known_error": "In our tests on over 100 crystals, our DFT code's and VASP's mean charges of an element differed by 0.01 e in the median, and by about 0.3 e at most, in perchlorates, where our DFT code's match a calculation with all the electrons."}, "notes": ["Sites are numbered by element in the order of the structure's list, and are given only where an element's atoms differ by 0.05 e or more.", "A Bader charge is not an oxidation state: in a salt it's usually smaller, and in an alloy it also counts how the atoms share the space.", "Our own script averages the atoms' charges, and gives any maximum of the density on a bond between two like atoms of a non-metal or metalloid to those atoms.", "Electrons between the atoms, as in an electride, count as an atom's unless the density has a maximum there.", "The values leave out spin–orbit coupling."], "values": {"mean_charges_e": {"Mg": 1.64, "Au": -0.94, "Sn": 0.48}, "charges_of_unlike_sites_e": {"Au1": -0.43, "Au2": -1.14, "Au3": -0.97, "Au4": -0.81, "Au5": -1.2}, "mean_basin_volumes_Å3": {"Mg": 5.8, "Au": 24.5, "Sn": 19.8}}, "structure": {"cell": {"a": 8.51, "b": 4.499, "c": 14.11, "beta": 106.7}, "sites": [["Mg", "4i", 0.2902, 0, 0.4261], ["Mg", "4i", 0.4356, 0, 0.13], ["Au", "2a", 0, 0, 0], ["Au", "2c", 0, 0, 0.5], ["Au", "4i", 0.1553, 0, 0.2102], ["Au", "4i", 0.2785, 0, 0.9277], ["Au", "4i", 0.4106, 0, 0.6309], ["Sn", "4i", 0.1281, 0, 0.7151]], "relaxed_in": "r²SCAN", "starting_structure": "a calculated one from the Alexandria database"}, "ground_state": {"method": "r²SCAN", "program": "our DFT code", "energy_above_hull_meV_per_atom": 75, "magnetic_order": "none"}, "run_times": {"this_property": ["Our DFT code, r²SCAN single point with Bader charges (14 atoms, 363 k-points): 32 s on 16 vCPUs (Intel Xeon)."]}}